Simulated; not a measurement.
{"formula": "EuIr4B4", "space_group": "P4_2/n", "property": "magnetic moments under pressure", "method": {"name": "r²SCAN, from cells of slightly less and more volume with the shape and atoms relaxed, at 0 K", "program": "dft", "known_error": "In our tests of r²SCAN on three strongly magnetic metals, the net moment's fall with pressure was within 12% of the measured one in two of them, but three times too small in YFe₂, and in 29 crystals whose d ln m/d ln V was 1 or more, another meta-GGA found no magnetic order in half, and typically differed by a factor of two in the rest."}, "notes": ["The values leave out spin–orbit coupling.", "The remaining notes are on the crystal's structure and ground state.", "r²SCAN puts Eu's filled 4f levels too high, which narrows the gap of a compound of divalent Eu or closes it, and its volume can be 5% too small. It also binds trivalent Eu too weakly, by about 0.6 eV for each Eu atom beyond its usual error, in our test against measurement.", "r²SCAN can choose the wrong magnetic order in a metal."], "caution": "The crystal's structure or ground state is in some doubt; see the notes after the results.", "values": {"log_moment_slope_with_log_volume": 0.06, "hydrostatic_bulk_modulus_GPa": 234}, "structure": {"origin_choice": 2, "cell": {"a": 7.662, "c": 3.953}, "sites": [["Eu", "2a", 0.25, 0.25, 0.25], ["Ir", "8g", 0.0933, 0.6397, 0.1432], ["B", "8g", 0.0281, 0.9073, 0.143]], "relaxed_in": "r²SCAN", "starting_structure": "a measured one from the Crystallography Open Database"}, "ground_state": {"method": "r²SCAN", "program": "dft", "energy_above_hull_meV_per_atom": 0, "magnetic_order": "antiferromagnetic", "kind_of_order_is_decided_in_this_method": false}, "notes_on_the_results": {"notes": ["With 2% less and more volume (steps of 0.02 in ln V), and the shape and atoms relaxed, in the same magnetic order, the pressure changes by +4.91 and −4.45 GPa, which is a bulk modulus of 234 GPa. Each 1% of volume changes a by 0.41% and c by 0.18%.", "The integral of the spin density's size, which is 0.78 μB per atom, changes by −0.11% when squeezed and by +0.12% when stretched, so d ln m/d ln V is 0.06.", "The remaining notes are on the crystal's structure and ground state.", "The magnetic order is undecided, since the lowest states are too close to rank with confidence."]}, "run_times": {"this_property": ["r²SCAN relaxation in a fixed cell, 9 runs (36 atoms, 224 k-points, spin-polarised): from 1.7 min (2 steps) to 3.5 min (5 steps) on 16 vCPUs (AMD EPYC), summing to 24 min."]}}